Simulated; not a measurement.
{"formula": "Na2BeB2O5", "space_group": "C2/c", "property": "electric field gradients and quadrupole couplings", "method": {"name": "r²SCAN", "program": "dft", "known_error": "In our tests on 74 crystals, 83 quadrupole couplings of various elements lay typically 10% from the measured ones, and within 25% four times in five, though small ones can be far off."}, "notes": ["The gradients are for atoms at rest. Vzz is the tensor's principal value of largest size. A coupling is the size of eQVzz/h, for the isotope's tabulated quadrupole moment Q (Stone, IAEA, INDC(NDS)-0833, 2021). A site's number counts its element's sites in the structure's order.", "The remaining notes are on the crystal's structure and ground state.", "The gap in r²SCAN is typically 20 to 30% too narrow, by our tests."], "caution": "Some of these results are doubtful; see the notes after them.", "values": {"sites": {"Na": {"Vzz_1e21_V_per_m2": -1.18, "asymmetry": 0.71, "isotope": "23Na", "quadrupole_coupling_size_MHz": 2.96, "highest_NQR_line_MHz": 1.6}, "Be": {"Vzz_1e21_V_per_m2": 0.107, "asymmetry": 0.99, "isotope": "9Be", "quadrupole_coupling_size_MHz": 0.137, "highest_NQR_line_MHz": 0.079}, "B": {"Vzz_1e21_V_per_m2": 2.67, "asymmetry": 0.4, "Vzz_axis": "at 89° to its shortest bond (to O)", "isotope": "11B", "quadrupole_coupling_size_MHz": 2.62, "highest_NQR_line_MHz": 1.34}, "O1": {"Vzz_1e21_V_per_m2": 8.22, "asymmetry": 0.49, "isotope": "17O", "quadrupole_coupling_size_MHz": 5.09, "highest_NQR_line_MHz": 1.46}, "O2": {"Vzz_1e21_V_per_m2": -6.07, "asymmetry": 0.81, "isotope": "17O", "quadrupole_coupling_size_MHz": 3.76, "highest_NQR_line_MHz": 1.03}, "O3": {"Vzz_1e21_V_per_m2": -6.34, "asymmetry": 0.9, "isotope": "17O", "quadrupole_coupling_size_MHz": 3.92, "highest_NQR_line_MHz": 1.06}}}, "structure": {"cell": {"a": 5.782, "b": 8.143, "c": 8.868, "beta": 100.28}, "sites": [["Na", "8f", 0.0148, 0.1948, 0.0749], ["Be", "4e", 0, 0.7904, 0.25], ["B", "8f", 0.1652, 0.4928, 0.6768], ["O", "4e", 0, 0.4267, 0.25], ["O", "8f", 0.1559, 0.3277, 0.6588], ["O", "8f", 0.1697, 0.0888, 0.8722]], "relaxed_in": "r²SCAN", "starting_structure": "a measured one from the Crystallography Open Database"}, "ground_state": {"method": "r²SCAN", "program": "dft", "energy_above_hull_meV_per_atom": 0, "magnetic_order": "none"}, "notes_on_the_results": {"notes": ["By Löwdin's projections, B's p orbital along the axis of Vzz holds 0.54 electrons, and the two across it 0.63 each on average. These counts move charge from anions to cations, so they compare only between sites with like neighbours, and to about 0.03 electron. In our tests an imbalance of under 0.2 electron followed the gradient poorly.", "Where the asymmetry is near 1, Vzz's sign and axis say little."]}, "run_times": {"this_property": ["r²SCAN single point with electric field gradients (20 atoms, 216 k-points): 5 s on 16 vCPUs (AMD EPYC).", "r²SCAN single point (20 atoms, 216 k-points): 7 s on 16 vCPUs (AMD EPYC).", "Together these used 3.2 vCPU-minutes."]}}